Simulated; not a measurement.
{"formula": "Sr3ReO6", "space_group": "P2_1/c", "property": "orbital make-up of the electronic states", "method": {"name": "r²SCAN, with Löwdin's projections of the states", "program": "our DFT code", "known_error": "In our tests on 61 crystals, our DFT code and VASP agreed within 0.05 eV on a centre and 1 point on a share nine times in ten, but another choice of orbitals often changes a share by 10 to 60% of itself, and typically moves a centre by 0.1 eV, or by 0.3 for an early metal's d and 0.7 for a metal's p."}, "notes": ["Our DFT code projects the states on free atoms' orbitals, made orthogonal by Löwdin's method, and our own script averages over energy, so counts and shares are approximate.", "A shell's centre is the mean energy of the middle 80% of its filled states, over all its element's atoms, and its marks are the means around their 10% and 90% points. Its count includes its share of the bonds, so a formally empty shell has one too.", "What a shell has below the lowest energy that is counted, as in the 2s bands of N, O and F, is left out, so its count can be short.", "Energies are from the Fermi level, and states are counted down to −12 eV. A shell may have gaps between its marks, so its centre is a mean and needn't be a level. Weight in a distant band can pull a mark far out, and the centre too.", "Densities of states are of both spins, and are converged to about 5%, except beside narrow peaks and in dips. Those at the Fermi level are averaged over about 0.1 eV, so beside a steep edge they take in its tail.", "The rest of the states lies in shells that aren't named, such as most elements' outer s, or in no orbital, as between the atoms. Most metals' empty p shells aren't projected on, so their neighbours' counts and shares take in part of that weight.", "The empty d shell of Sr is projected on for the shares, and not for the counts.", "The d shell of Sr is wide enough to take in part of the neighbours' states, so its weight at the Fermi level can be too high.", "These states are calculated without spin–orbit coupling, which would split Re 5d.", "The remaining notes are on the crystal's structure and ground state.", "Without a U, r²SCAN can turn an insulating oxide or halide with moments into a metal.", "The magnetic orders were compared without spin–orbit coupling, which is strong on Re, and can change which is lowest.", "r²SCAN can give a metal moments that are too large, or that the real one lacks, and can choose the wrong order."], "caution": "The crystal's structure or ground state is in some doubt; see the notes after the results.", "values": {"filled_shells": {"Re 5d": {"electrons_per_atom": 4.0, "centre_eV": -6.28, "lower_mark_eV": -7.1, "upper_mark_eV": -1.6}, "O 2p": {"electrons_per_atom": 5.1, "centre_eV": -4.31, "lower_mark_eV": -6.7, "upper_mark_eV": -2.9}}, "states_at_the_fermi_level_per_eV_per_atom": 0.091, "mean_states_per_eV_per_atom_in_ranges_from_the_fermi_level": {"−1.5 to 0 eV": 0.067, "−0.3 to 0 eV": 0.3, "0 to 0.3 eV": 0.097, "0 to 1.5 eV": 0.33}, "shares_at_the_fermi_level_percent": {"Re 5d": 54, "O 2p": 35, "Sr 4d": 7, "the rest": 4}, "states_at_the_fermi_level_per_eV_per_atom_of_its_element": {"Sr 4d": 0.02, "Re 5d": 0.49, "O 2p": 0.053}}, "structure": {"cell": {"a": 5.796, "b": 6.054, "c": 10.125, "beta": 124.32}, "sites": [["Sr", "2a", 0, 0, 0], ["Sr", "4e", 0.2604, 0.053, 0.7483], ["Re", "2d", 0.5, 0, 0.5], ["O", "4e", 0.1828, 0.0435, 0.2815], ["O", "4e", 0.2721, 0.6685, 0.0407], ["O", "4e", 0.3953, 0.2329, 0.0625]], "relaxed_in": "r²SCAN", "starting_structure": "a calculated one from the Open Quantum Materials Database"}, "ground_state": {"method": "r²SCAN", "program": "our DFT code", "energy_above_hull_meV_per_atom": 24, "magnetic_order": "ferromagnetic", "kind_of_order_is_decided_in_this_method": false}, "notes_on_the_results": {"notes": ["Within 1.5 eV of the Fermi level the density of states, per eV and atom and averaged over about 0.1 eV, is highest (0.78) at +0.40 eV. It stays above half of that from +0.28 to +0.58 eV. Unaveraged, it is under 0.002, as in a gap or a very light band, from about −2.38 to −0.47 eV.", "The remaining notes are on the crystal's structure and ground state.", "The magnetic order is undecided, since the lowest states are too close to rank with confidence.", "The gap depends on the order: in r²SCAN and on the same k-points, another state, with opposed spins and no net moment, has a gap of 0.21 eV.", "Spin–orbit coupling takes the ground state's density of states at the Fermi level from 0.09 to 0.16 per eV per atom."]}, "run_times": {"this_property": ["Our DFT code, r²SCAN single point with density of states, 2 runs (20 atoms, 180 k-points, 1,056-point k-mesh for the density of states, spin-polarised): 4.5 to 4.6 min each on 16 vCPUs (Intel Xeon).", "Of these, the runs added for the analysis of the shells (methods run: r²SCAN) used 73 vCPU-minutes.", "Of these, the runs added for the analysis of the Fermi level (methods run: r²SCAN) used 74 vCPU-minutes.", "A calculation may also rest on runs that weren't added for it."]}}